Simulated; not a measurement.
{"formula": "C17H16BrNO", "space_group": "P2_1", "property": "refractive index and optical absorption", "method": {"name": "r²SCAN+rVV10 by independent particles, moved to HSE06's gap, without excitons, local fields, phonons or spin–orbit coupling", "program": "dft", "known_error": "In our tests on three crystals of molecules or rare-gas atoms the refractive index was 6 to 9% too high, partly because their relaxed cells are denser than the measured ones."}, "notes": ["Local fields, which are strong in a molecule or a molecular ion, would lower the index most along its bonds, and can halve the birefringence, though they hardly changed a carbonate's.", "The onsets rest on HSE06's gap, which is too narrow in such crystals, and leave out excitons, which lower a real edge and so take back much of that error, or reverse it. In our two tests, that gap lay 0.3 and 0.4 eV above the measured edge of absorption.", "The remaining notes are on the crystal's structure and ground state.", "In a crystal of molecules, the gap in r²SCAN+rVV10 was typically 35 to 45% narrower than by G₀W₀ in our tests."], "values": {"refractive_index_at_long_wavelengths": 1.78, "electronic_permittivity": 3.18, "refractive_index_at_589_nm": 1.83, "refractive_index_at_589_nm_by_polarisation": {"at 10° from a": 1.73, "along b": 1.79, "nearly perpendicular to the ab plane": 1.96}, "birefringence_at_long_wavelengths": 0.207, "birefringence_at_589_nm": 0.237, "abbe_number": 22, "onset_of_direct_absorption_at_1_per_μm_eV": 3.58, "onset_above_band_gap_eV": 0.11, "onset_of_direct_absorption_at_10_per_μm_eV": 4.43, "direct_absorption_at_589_nm_per_μm": 0, "efficiency_of_an_ideal_solar_cell_0.5_μm_thick_by_direct_absorption_percent": 1.0}, "structure": {"cell": {"a": 8.167, "b": 5.215, "c": 16.074, "beta": 92.5}, "sites": [["C", "2a", 0.0237, 0, 0.3552], ["C", "2a", 0.0475, 0.6372, 0.7212], ["C", "2a", 0.0612, 0.4595, 0.7962], ["C", "2a", 0.109, 0.1643, 0.4203], ["C", "2a", 0.148, 0.471, 0.948], ["C", "2a", 0.1564, 0.5763, 0.8686], ["C", "2a", 0.217, 0.7613, 0.7046], ["C", "2a", 0.2359, 0.5799, 0.0146], ["C", "2a", 0.2554, 0.7927, 0.8572], ["C", "2a", 0.3292, 0.7998, 0.005], ["C", "2a", 0.338, 0.9047, 0.9263], ["C", "2a", 0.332, 0.4786, 0.5945], ["C", "2a", 0.3427, 0.5691, 0.6763], ["C", "2a", 0.4135, 0.8105, 0.2994], ["C", "2a", 0.4272, 0.7185, 0.3806], ["C", "2a", 0.4452, 0.3034, 0.5664], ["C", "2a", 0.4719, 0.484, 0.729], ["H", "2a", 0.0319, 0.3018, 0.2669], ["H", "2a", 0.0615, 0.9085, 0.1846], ["H", "2a", 0.0588, 0.358, 0.422], ["H", "2a", 0.0729, 0.3026, 0.9569], ["H", "2a", 0.1107, 0.0731, 0.4813], ["H", "2a", 0.1175, 0.2789, 0.7778], ["H", "2a", 0.236, 0.1813, 0.4015], ["H", "2a", 0.1973, 0.9042, 0.6552], ["H", "2a", 0.2353, 0.5485, 0.5518], ["H", "2a", 0.3619, 0.024, 0.7726], ["H", "2a", 0.3129, 0.7484, 0.258], ["H", "2a", 0.3358, 0.5877, 0.4028], ["H", "2a", 0.3937, 0.8904, 0.0575], ["H", "2a", 0.41, 0.0765, 0.9179], ["H", "2a", 0.4365, 0.2362, 0.5026], ["H", "2a", 0.4849, 0.5564, 0.7922], ["O", "2a", 0.0167, 0.7679, 0.3625], ["N", "2a", 0.2682, 0.8999, 0.7791], ["Br", "2a", 0.2291, 0.4212, 0.1214]], "relaxed_in": "r²SCAN+rVV10", "starting_structure": "a measured one from the Crystallography Open Database"}, "ground_state": {"method": "r²SCAN+rVV10", "program": "dft", "energy_above_hull_meV_per_atom": 202, "magnetic_order": "none"}, "notes_on_the_results": {"notes": ["Every transition is moved up by 0.87 eV, which makes the least direct gap 3.48 eV, as in HSE06. That is also its band gap, to within 0.02 eV.", "The transition across r²SCAN+rVV10's least direct gap, at Γ, is forbidden or nearly so: its Kane energy 2|p|²/m is under 0.01 eV. The first transition at that point whose mean Kane energy is 1 eV or more lies 1.53 eV higher.", "Some polarisation reaches 1 per μm at 3.51 eV, and at 3.80 eV all of them do, a spread of 0.29 eV. The first polarisation lies nearly perpendicular to the ab plane and the last at 15° from a, 83° apart.", "Up to 10 eV, the mean ε₂, smoothed by 0.1 eV, has peaks of 0.40 at 3.8 eV, 2.9 at 5.3 eV, 5.2 at 6.3 eV and 1.6 at 8.5 eV.", "The remaining notes are on the crystal's structure and ground state.", "Its volume ends 7% smaller than in the measured structure from which it began. The calculation leaves out thermal and zero-point expansion."]}, "run_times": {"this_property": ["HSE06 single point with band energies (72 atoms, 18 k-points, bands at 6 k-points): 60 s on 32 vCPUs (Intel Xeon).", "r²SCAN+rVV10 single point with independent-particle optics (72 atoms, 24 k-points, 271 bands, k·p interpolation between the k-points): 2.2 min on 16 vCPUs (Intel Xeon).", "r²SCAN+rVV10 single point with independent-particle optics (72 atoms, 24 k-points, 1 k-point for the optics, 100 empty bands): 71 s on 16 vCPUs (Intel Xeon).", "Together these used 86 vCPU-minutes."]}}